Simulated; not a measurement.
{"formula": "Tb4Co3Ga16", "space_group": "P4/mmm", "property": "Bader charges", "method": {"name": "r²SCAN, with Bader's analysis of the density", "program": "our DFT code", "known_error": "In our tests on ten compounds of lanthanides with 4f in the core, our DFT code's charge on the lanthanide was 0.03 to 0.08 e higher than VASP's, and no other element's differed by more."}, "notes": ["Sites are numbered by element in the order of the structure's list, and are given only where an element's atoms differ by 0.05 e or more.", "A Bader charge is not an oxidation state: in a salt it's usually smaller, and in an alloy it also counts how the atoms share the space.", "Our own script averages the atoms' charges, and gives any maximum of the density on a bond between two like atoms of a non-metal or metalloid to those atoms.", "Electrons between the atoms, as in an electride, count as an atom's unless the density has a maximum there.", "The remaining notes are on the crystal's structure and ground state.", "Tb is calculated as trivalent, with its 4f electrons held in the core, so their moment and levels are left out. Its PAW file is pslibrary's, regenerated with an added f projector that was set by agreement with VASP."], "values": {"mean_charges_e": {"Tb": 1.39, "Co": -0.54, "Ga": -0.25}, "charges_of_unlike_sites_e": {"Co1": -0.48, "Co2": -0.57, "Ga1": -0.43, "Ga2": -0.5, "Ga3": -0.37, "Ga4": -0.08}, "mean_basin_volumes_Å3": {"Tb": 16.5, "Co": 14.3, "Ga": 17.8}}, "structure": {"cell": {"a": 5.978, "c": 11.017}, "sites": [["Tb", "4i", 0, 0.5, 0.1954], ["Co", "1a", 0, 0, 0], ["Co", "2e", 0, 0.5, 0.5], ["Ga", "2g", 0, 0, 0.2191], ["Ga", "2h", 0.5, 0.5, 0.1931], ["Ga", "4j", 0.2809, 0.2809, 0], ["Ga", "8r", 0.2492, 0.2492, 0.3854]], "relaxed_in": "r²SCAN", "starting_structure": "a calculated one from the Materials Project"}, "ground_state": {"method": "r²SCAN", "program": "our DFT code", "energy_above_hull_meV_per_atom": 0, "magnetic_order_without_4f_moments": "none"}, "run_times": {"this_property": ["Our DFT code, r²SCAN single point with Bader charges (23 atoms, 216 k-points): 38 s on 16 vCPUs (AMD EPYC)."]}}